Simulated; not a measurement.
{"formula": "Rb2AcUS4", "space_group": "P2/m", "property": "electric field gradients and quadrupole couplings", "method": {"name": "r²SCAN+rVV10", "program": "dft", "known_error": "In our tests on 74 crystals, none a known magnet or with a U, 83 quadrupole couplings lay typically 10% from the measured ones, but small ones can be far off, and in four salts with nearly degenerate d orbitals Fe's Mössbauer splittings were mostly 1.6 to 3 times too large."}, "notes": ["The gradients are for atoms at rest. Vzz is the tensor's principal value of largest size. A coupling is the size of eQVzz/h, for the isotope's tabulated quadrupole moment Q (Stone, IAEA, INDC(NDS)-0833, 2021). A site's number counts its element's sites in the structure's order.", "Spin–orbit coupling is left out, which can move the gradients at and beside U. In our tests it moved some heavy elements' by next to nothing, and Bi's in Bi₂Se₃ by over half.", "We haven't compared a gradient at Ac with measurement, so the known error doesn't cover it.", "The gradients are those of the magnetic state, whose order, uneven filling of the orbitals or slight distortion can give a site a gradient or an asymmetry that the structure's symmetry forbids. Where it makes a site's atoms differ, the largest is given. An NQR line leaves out the hyperfine field of that order, which would split it.", "The remaining notes are on the crystal's structure and ground state.", "A partly filled 5f shell has several states in r²SCAN, and a calculation can end in one that is up to 0.1 eV per atom above the lowest, with another gap and another ranking of the magnetic orders.", "The ground state's moments on uranium are the spins alone, without the orbital moments that spin–orbit coupling brings. The real moments on uranium, and their order, may be quite different, or they may vanish.", "r²SCAN puts the filled 5f levels of uranium too high and the empty ones too low, so the real gap may be much wider than r²SCAN's.", "With spin–orbit coupling a gap in r²SCAN+rVV10 is usually too narrow, so it needn't be nearer the real one than the gap without.", "r²SCAN+rVV10 can choose the wrong magnetic order, or give one to a crystal that really has none."], "caution": "Some of these results are doubtful; see the notes after them.", "values": {"sites": {"Rb1": {"Vzz_1e21_V_per_m2": -3.85, "asymmetry": 0.22, "Vzz_axis": "at 46° to its shortest bond (to S)", "isotope": "87Rb", "quadrupole_coupling_size_MHz": 12.4, "highest_NQR_line_MHz": 6.27}, "Rb2": {"Vzz_1e21_V_per_m2": -4.94, "asymmetry": 0.23, "Vzz_axis": "at 44° to its shortest bond (to S)", "isotope": "87Rb", "quadrupole_coupling_size_MHz": 16.0, "highest_NQR_line_MHz": 8.05}, "Ac": {"Vzz_1e21_V_per_m2": 17.2, "asymmetry": 0.37}, "U": {"Vzz_1e21_V_per_m2": null}, "S1": {"Vzz_1e21_V_per_m2": -1.16, "asymmetry": 0.93, "isotope": "33S", "quadrupole_coupling_size_MHz": 1.94, "highest_NQR_line_MHz": 1.1}, "S2": {"Vzz_1e21_V_per_m2": -0.92, "asymmetry": 0.59, "isotope": "33S", "quadrupole_coupling_size_MHz": 1.55, "highest_NQR_line_MHz": 0.818}}}, "structure": {"cell": {"a": 7.467, "b": 4.307, "c": 8.02, "beta": 108.08}, "sites": [["Rb", "1a", 0, 0, 0], ["Rb", "1e", 0.5, 0.5, 0], ["Ac", "1f", 0, 0.5, 0.5], ["U", "1g", 0.5, 0, 0.5], ["S", "2m", 0.2475, 0, 0.7055], ["S", "2n", 0.2792, 0.5, 0.3012]], "relaxed_in": "r²SCAN+rVV10", "starting_structure": "a calculated one from the Alexandria database"}, "ground_state": {"method": "r²SCAN+rVV10", "program": "dft", "energy_above_hull_meV_per_atom": 13, "magnetic_order": "ferromagnetic", "kind_of_order_is_decided_in_this_method": false}, "notes_on_the_results": {"notes": ["In 10²¹ V/m², Vzz comes out as +14.0 (asymmetry 0.41) at U. That isn't given as a value, since the f shell may be partly filled, and this calculation can't be relied on for which of its orbitals are filled.", "Where the asymmetry is near 1, Vzz's sign and axis say little.", "The remaining notes are on the crystal's structure and ground state.", "The magnetic order is undecided, since the lowest states are too close to rank with confidence.", "The gap depends on the order: in r²SCAN+rVV10 and on the same k-points, another state, with opposed spins and no net moment, has a gap that is 0.07 eV wider."]}, "run_times": {"this_property": ["r²SCAN+rVV10 single point with electric field gradients (8 atoms, 160 k-points, spin-polarised): 4.0 min on 16 vCPUs (Intel Xeon)."]}}